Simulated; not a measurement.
{"formula": "TiCoRhAl", "space_group": "F-43m", "property": "altermagnetism and spin splitting", "method": {"name": "r²SCAN", "program": "dft", "known_error": "Its classing of a given order agreed with a second analysis for all 137 antiferromagnets in our tests, so it is as sure as the calculated order and structure."}, "notes": ["The remaining notes are on the crystal's structure and ground state.", "r²SCAN can give a metal moments that are too large, or that the real one lacks, and can choose the wrong order."], "values": {"is_altermagnet": false, "largest_spin_moment_within_a_sphere_μB": 1.37}, "structure": {"cell": {"a": 5.971}, "sites": [["Ti", "4a", 0, 0, 0], ["Co", "4c", 0.25, 0.25, 0.25], ["Rh", "4d", 0.75, 0.75, 0.75], ["Al", "4b", 0.5, 0.5, 0.5]], "relaxed_in": "r²SCAN", "starting_structure": "a calculated one from the Open Quantum Materials Database"}, "ground_state": {"method": "r²SCAN", "program": "dft", "energy_above_hull_meV_per_atom": 0, "magnetic_order": "antiferromagnetic"}, "notes_on_the_results": {"notes": ["In the calculated order, spins are opposed in 2/3 of the Co–Co pairs at 4.22 Å and in none at 5.97 Å. The real crystal's pattern can be another.", "It isn't an altermagnet, since a translation takes one spin's atoms to the other's, which makes the two spins' bands the same at every k-point. None of the orders that were searched is one."]}}